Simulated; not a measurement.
{"formula": "Hf3TiFe4", "space_group": "P4/mmm", "property": "plasma frequency and Fermi velocity", "method": {"name": "r²SCAN", "program": "The DFT code and BoltzTraP2 26.3.1", "known_error": "In our tests on 28 metals, its plasma frequencies missed the measured ones by 13% in the median and were mostly too high, most of all in the magnets Fe and FeSn, at 1.7 and 2.6 times the measured."}, "notes": ["BoltzTraP2 interpolated the bands from 1088 irreducible k-points. The sums over the Fermi surface are at 300 K, without spin–orbit coupling. The plasma frequency is Drude's, unscreened. All electrons are taken to have one mean free path λ, which isn't calculated. Correlations that make electrons heavier are left out.", "These are the figures of the magnetic order that is given, and can change much with that order.", "The remaining notes are on the crystal's structure and ground state.", "r²SCAN puts the magnetic metals Cr, Fe and Co too low in energy beside many of their compounds, so one that has been made can seem unstable, most of all where that element is among its competing phases.", "r²SCAN can give a metal moments that are too large, or that the real one lacks, and can choose the wrong order."], "values": {"plasma_frequency_eV": 3.14, "rms_fermi_velocity_1e5_m_per_s": 5.01, "resistivity_times_mean_free_path_1e-16_ohm_m2": 26.0, "lowest_plasma_frequency_eV": 2.7, "highest_plasma_frequency_eV": 3.34, "resistivity_times_mean_free_path_along_best_axis_1e-16_ohm_m2": 22.8, "resistivity_times_mean_free_path_along_worst_axis_1e-16_ohm_m2": 36.4}, "structure": {"cell": {"a": 3.095, "c": 12.302}, "sites": [["Hf", "1a", 0, 0, 0], ["Hf", "2g", 0, 0, 0.2557], ["Ti", "1b", 0, 0, 0.5], ["Fe", "2h", 0.5, 0.5, 0.127], ["Fe", "2h", 0.5, 0.5, 0.3831]], "relaxed_in": "r²SCAN", "starting_structure": "a calculated one from the Alexandria database"}, "ground_state": {"method": "r²SCAN", "program": "dft", "energy_above_hull_meV_per_atom": 72, "magnetic_order": "antiferromagnetic"}, "notes_on_the_results": {"notes": ["The plasma frequency is 3.34 eV in the ab plane and 2.70 along c, with a root mean square of 3.14. On their own k-mesh, these sums have 0.22 states per eV and atom at the Fermi level.", "The resistivity times λ is 22.8 × 10⁻¹⁶ Ω m² in the ab plane and 36.4 along c, with a harmonic mean of 26.0."]}, "run_times": {"this_property": ["r²SCAN single point with band energies, 8 runs (8 atoms, 768 k-points, spin-polarised): from 26 s (bands at 84 k-points) to 69 s (bands at 544 k-points) on 16 vCPUs (AMD EPYC), summing to 6.9 min.", "BoltzTraP2, band interpolation and Boltzmann transport, 4 runs (8 atoms): from 6 s (12 bands, 84 irreducible k-points) to 12 s (12 bands, 1,088 irreducible k-points) on 4 vCPUs (AMD EPYC), summing to 33 s.", "Together these used 1.9 vCPU-hours."]}}